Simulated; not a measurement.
{"formula": "Y2Hf2O5Se2", "space_group": "I4/mmm", "property": "point defect", "of": {"defect": "Nb on Hf's site"}, "method": {"name": "DD-RSH-CAM supercell at one k-point, with the atoms held where r²SCAN left them after a search in PBEsol, and corrected for its size", "program": "VASP 6.6.1, with our DFT code for the band gap and the permittivities, and pydefect 0.10.1 for the correction", "known_error": "Seventeen donors' levels were 0.19 eV from measured ones on average, but the six deeper than 0.1 eV were 0.4 off and the worst 1.7."}, "notes": ["Charges from +1 to −3 were calculated, in a supercell of 99 atoms whose images lie 11.8 Å apart. There, at one mean-value k-point, away from Γ, VASP relaxed 21 defect structures with PBEsol, and then, with r²SCAN, the best at each charge that the defect held. A relaxation stops, often at its first step in the second functional, once it is predicted to gain under 4 meV more in the first or 8 meV in the second, and that gain is counted. One that runs out of steps may have up to 50 meV left. The size correction (after Kumagai and Oba) uses a static permittivity of 13.2 to 16.7 by axis.", "VASP then ran DD-RSH-CAM on five of the defect's structures and on the perfect cell, with the atoms held. Those are the states that were stable in r²SCAN or might become so, with any other spin that lay lowest in PBEsol but that neither of the two could hold, and the hybrid hasn't tested any other charge. The valence-band top is the perfect cell's highest level, moved by r²SCAN's step from its k-point to the true top, and the gap of 3.6 eV is DD-RSH-CAM's by our DFT code. These values leave out spin–orbit coupling, which narrows the ground state's gap by 0.14 eV. DD-RSH-CAM's share of exact exchange falls from 100% at short range to 19% at long range, which is the inverse of the crystal's electronic permittivity, and is half way between at 0.4 Å. Where a band edge is made of d levels whose shell isn't full, DD-RSH-CAM's gap can be far too wide: by 1 to 3 eV in the monoxides from MnO to NiO (Liu et al., 2020, J. Phys.: Condens. Matter 32, 015502). In our tests it is 0.7 eV too wide in TiO₂, whose shell is empty, and in LiCoO₂, whose cobalt has no moment, it is 6.5 eV where HSE06 gives 4.2.", "Where Nb has a partly filled d or f shell, its levels are less sure, since its structures and spins come from semilocal functionals, and a hybrid too can misplace such a shell.", "Each charge's spin was chosen at a k-point that splits degenerate levels, and in PBEsol unless another came close there, so a higher one may be the true one. Only the nearest neighbours are listed, so longer bonds may be left out.", "The remaining notes are on the crystal's structure and ground state.", "The gap in r²SCAN is typically 20 to 30% too narrow, by our tests.", "With spin–orbit coupling a gap in r²SCAN is usually too narrow, so it needn't be nearer the real one than the gap without."], "structure": {"cell": {"a": 3.944, "c": 24.362}, "sites": [["Y", "4e", 0, 0, 0.3343], ["Hf", "4e", 0, 0, 0.0796], ["O", "2a", 0, 0, 0], ["O", "8g", 0, 0.5, 0.1031], ["Se", "4e", 0, 0, 0.2065]], "relaxed_in": "r²SCAN", "starting_structure": "a calculated one, made by putting other elements into a structure from the Materials Project or the Crystallography Open Database and relaxing it with the learned potential PET-OMat"}, "values": {"host_band_gap_eV": 3.61, "stable_charges": [1, 0, -1], "transition_levels": [{"charges": "+1/0", "above_valence_band_eV": 1.5, "below_conduction_band_eV": 2.11}, {"charges": "0/-1", "above_valence_band_eV": 2.71, "below_conduction_band_eV": 0.9}]}, "ground_state": {"method": "r²SCAN", "program": "our DFT code", "energy_above_hull_meV_per_atom": 35, "magnetic_order": "none"}, "notes_on_the_results": {"notes": ["As the Fermi level rises through the gap, the defect's charge goes from +1 to 0, then −1. (+1/0) lies 1.50 eV above the valence-band top and 2.11 eV below the conduction-band bottom. (0/−1) lies 2.71 eV above the valence-band top and 0.90 eV below the conduction-band bottom.", "Counting from the valence-band top, the study from r²SCAN's energies, in HSE06's gap of 3.1 eV, has (+1/0) at 1.43 eV; (0/−1) at 2.47 eV. That puts (+1/0) 1.67 eV and (0/−1) 0.63 eV below HSE06's conduction-band bottom.", "At a charge of +1, it has 5 O at 1.87 to 1.99 Å, where Hf had 5 O at 1.94 to 2.05 Å. At a charge of 0, with one unpaired electron and 89% of the atoms' spin on one Nb, it has 5 O at 1.88 to 2.08 Å, where Hf had 5 O at 1.94 to 2.05 Å. At a charge of −1, with two unpaired electrons and 89% of the atoms' spin on one Nb, it has 5 O at 2.01 to 2.16 Å, where Hf had 5 O at 1.94 to 2.05 Å."]}, "run_times": {"this_property": ["Our DFT code, r²SCAN DFPT permittivity and Born charges with their ground state (11 atoms, 100 k-points, further k-points of its own for the field's response): 57 s on 4 vCPUs (Intel Xeon 6975P-C).", "Our DFT code, RPA@r²SCAN dielectric matrix at one q-point with its ground state (11 atoms, 9 k-points, 790 empty bands, 150 eV screening cutoff): 8 s on 16 vCPUs (AMD EPYC).", "Our DFT code, DD-RSH-CAM single point (11 atoms, 49 k-points): 36 s on 16 vCPUs (AMD EPYC).", "Our DFT code, HSE06 single point (11 atoms, 49 k-points): 27 s on 16 vCPUs (AMD EPYC).", "Our DFT code, r²SCAN single point with band energies (11 atoms, 144 k-points, bands at 4 k-points): 10 s on 4 vCPUs (AMD EPYC).", "Our DFT code, r²SCAN DFPT Γ-point phonons, permittivity and Born charges with their ground state (11 atoms, 100 k-points, further k-points of its own for the field's response): 35 s on 16 vCPUs (AMD EPYC).", "pydefect, finite-size charge corrections, 28 runs: 2 to 4 s each on 4 vCPUs (AMD EPYC), summing to 70 s.", "Its runs, timed or not, include those on the perfect crystal, and the semilocal search for the defect's structures."]}}